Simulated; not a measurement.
{"formula": "Ba2MgAs2", "space_group": "Cmc2_1", "property": "Seebeck coefficient against doping and temperature", "of": {"carriers": "holes"}, "method": {"name": "Boltzmann equation at a constant relaxation time, on r²SCAN's bands with spin–orbit coupling and without rVV10", "program": "The DFT code and BoltzTraP2 26.3.1", "known_error": "In our only tests with gaps over 1 eV in r²SCAN, on three oxides and TiCoSb, whose gaps reach 2.2 eV, it fell short of all 14 measured coefficients, typically by a third. Our checks add no k-points between the lines that a note describes, so a value can occasionally be off by several times what they show, above all where many bands cross near an edge, as in a supercell."}, "notes": ["Each mass is that of one parabolic band with as many holes and the same conductivity or Seebeck coefficient.", "The values without an axis are for grains of all orientations side by side.", "While one sign of carrier conducts, the coefficient depends on how the relaxation time changes with energy, and not on its length. The second set of values has scattering in proportion to the density of states, which in doped crystals missed measurements by more, nearly always falling short, and sometimes had the wrong sign.", "Doping only moves the Fermi level in the static crystal's bands, which is crude at 10²¹ per cm³. Phonon drag and polarons are left out, and whether the crystal can be so doped or so heated isn't calculated.", "The remaining notes are on the crystal's structure and ground state.", "The gap in r²SCAN+rVV10 is typically 20 to 30% too narrow, by our tests."], "caution": "Some of these results are doubtful; see the notes after them.", "structure": {"cell": {"a": 4.58, "b": 17.3, "c": 8.138}, "sites": [["Ba", "4a", 0, 0.0422, 0], ["Ba", "4a", 0, 0.2037, 0.3275], ["Mg", "4a", 0, 0.4072, 0.1411], ["As", "4a", 0, 0.168, 0.7135], ["As", "4a", 0, 0.4437, 0.8031]], "relaxed_in": "r²SCAN+rVV10", "starting_structure": "a calculated one from the Open Quantum Materials Database"}, "values": {"net_doping_per_cm3": [1e+18, 1e+19, 1e+20, 1e+21], "seebeck_coefficient_microvolt_per_K": {"300 K": [448, 258, 112, 39], "600 K": [575, 379, 202, 77], "900 K": [638, 453, 264, 110]}, "seebeck_coefficient_with_scattering_by_density_of_states_microvolt_per_K": {"300 K": [375, 185, 41, 0], "600 K": [481, 285, 109, 10], "900 K": [529, 354, 166, 27]}, "seebeck_coefficient_by_axis_microvolt_per_K": {"a": {"300 K": [446, 255, 108, 42], "600 K": [570, 374, 197, 81], "900 K": [635, 450, 262, 113]}, "b": {"300 K": [444, 253, 101, 45], "600 K": [562, 367, 190, 88], "900 K": [636, 447, 260, 122]}, "c": {"300 K": [463, 274, 136, 32], "600 K": [600, 404, 223, 62], "900 K": [649, 463, 271, 94]}}, "conductivity_over_relaxation_time_1e18_per_ohm_m_s": {"300 K": [0.042, 0.4, 3.2, 19], "600 K": [0.03, 0.3, 2.7, 18], "900 K": [0.023, 0.23, 2.2, 15]}, "conductivity_over_relaxation_time_by_axis_1e18_per_ohm_m_s": {"a": {"300 K": [0.078, 0.75, 5.9, 33], "600 K": [0.055, 0.54, 4.8, 30], "900 K": [0.042, 0.41, 3.8, 27]}, "b": {"300 K": [0.024, 0.23, 1.8, 8.7], "600 K": [0.017, 0.16, 1.4, 8.4], "900 K": [0.012, 0.12, 1.1, 7.6]}, "c": {"300 K": [0.022, 0.21, 2.0, 17], "600 K": [0.019, 0.19, 1.9, 14], "900 K": [0.016, 0.16, 1.6, 11]}}, "undoped_seebeck_coefficient_microvolt_per_K": {"600 K": -326, "900 K": -286}, "undoped_seebeck_coefficient_with_scattering_by_density_of_states_microvolt_per_K": {"600 K": -600, "900 K": -476}, "undoped_seebeck_coefficient_by_axis_microvolt_per_K": {"a": {"600 K": -358, "900 K": -311}, "b": {"600 K": -171, "900 K": -127}, "c": {"600 K": -342, "900 K": -313}}, "undoped_conductivity_over_relaxation_time_1e18_per_ohm_m_s": {"600 K": 5.1e-05, "900 K": 0.0041}, "undoped_conductivity_over_relaxation_time_by_axis_1e18_per_ohm_m_s": {"a": {"600 K": 9.6e-05, "900 K": 0.0077}, "b": {"600 K": 2.3e-05, "900 K": 0.0017}, "c": {"600 K": 3.3e-05, "900 K": 0.0029}}, "undoped_carriers_of_each_sign_per_cm3": {"600 K": 580000000000000.0, "900 K": 5.6e+16}, "fermi_level_below_the_valence_band_top_eV": {"300 K": [-0.07, 0.0, 0.09, 0.27], "600 K": [-0.21, -0.09, 0.05, 0.26], "900 K": [-0.39, -0.21, -0.02, 0.22]}, "conductivity_mass_in_electron_masses": {"300 K": [0.68, 0.7, 0.88, 1.5], "600 K": [0.93, 0.94, 1.0, 1.6], "900 K": [1.2, 1.2, 1.3, 1.9]}, "seebeck_mass_in_electron_masses": {"300 K": [0.7, 0.72, 0.89, 1.3], "600 K": [0.94, 0.95, 1.1, 1.3], "900 K": [1.1, 1.1, 1.2, 1.3]}, "highest_power_factor_over_relaxation_time_1e10_W_per_m_K2_s": {"300 K": 4.4, "600 K": 13, "900 K": 20}, "doping_at_that_power_factor_per_cm3": {"300 K": 3e+20, "600 K": 3e+20, "900 K": 5e+20}, "seebeck_coefficient_at_that_power_factor_microvolt_per_K": {"300 K": 73, "600 K": 129, "900 K": 156}, "with_a_coefficient_of_at_least_100_microvolt_per_K": {"highest_power_factor_over_relaxation_time_1e10_W_per_m_K2_s": {"300 K": 4.2}, "doping_at_that_power_factor_per_cm3": {"300 K": 1e+20}, "seebeck_coefficient_at_that_power_factor_microvolt_per_K": {"300 K": 100}}, "gap_of_these_bands_eV": 1.16}, "ground_state": {"method": "r²SCAN+rVV10", "program": "dft", "energy_above_hull_meV_per_atom": 0, "magnetic_order": "none"}, "notes_on_the_results": {"notes": ["The undoped crystal's own electrons and holes change the coefficient by 10 μV/K or more up to 10¹⁸ per cm³ at 900 K, and the second set's often at heavier doping and lower temperature too. Those values hang on the gap, and on giving electrons and holes the same relaxation time. r²SCAN usually makes a gap too narrow. HSE06 gives these bands a gap of 1.40 eV.", "The bands have a gap of 1.16 eV, against a gap of 1.20 eV without spin–orbit coupling.", "Within 0.3 eV of their top, the valence bands have maxima at Γ (one valley) and at Γ (one valley, 0.18 eV lower).", "The sums count the calculated bands' states within 1.2 eV of the band edges, with BoltzTraP2's limit on the Fermi function's argument (fd._FD_XMAX) set to 60. For the second set, our script finds the mean squared velocity at each energy in bins of 0.005 meV, on up to eight randomly shifted k-meshes.", "BoltzTraP2 interpolated the bands from 334 k-points that symmetry leaves distinct, and misses further points near the edges by about 1 meV. The crystal's lattice planes lie up to 8.7 Å apart, so each k-point near a band edge was put on a line of 16 across the zone, at right angles to those planes. As a check, the sums were repeated with lines of half as many, and with a Fourier series that is smoother from one line to the next, each time with other random shifts. That changes the given tables of Seebeck coefficients and conductivities by 1% or less, with a coefficient's size taken as at least 86 μV/K and at most 500.", "The undoped values hang on the gap, and the coefficient above all on the assumption that electrons and holes have the same relaxation time. At 600 and 900 K they hold only for a perfect crystal, since a real one's defects can outnumber so few carriers. At 300 K so few carriers cross the gap that they aren't given.", "The highest power factor is sought among the dopings of 10¹⁷ to 10²¹ per cm³ that give the coefficient the carriers' own sign, and leave the Fermi level within 0.5 eV of the gap. At 300 K its coefficient is under 100 μV/K in size, so the carriers' own conduction of heat would leave a poor thermoelectric."]}, "run_times": {"this_property": ["r²SCAN single point, 2 runs (10 atoms): 12 s (36 k-points) and 25 s (144 k-points) on 4 vCPUs (AMD EPYC).", "r²SCAN single point with band energies, 2 runs (10 atoms, 36 k-points): 18 s (bands at 17 k-points) and 36 s (bands at 62 k-points) on 4 vCPUs (AMD EPYC).", "r²SCAN+SOC single point with band energies, 3 runs (10 atoms, 36 k-points): from 21 s (bands at 34 k-points) to 2.3 min (bands at 67 k-points) on 16 vCPUs, summing to 3.5 min.", "r²SCAN+SOC single point with band energies (10 atoms, 36 k-points, bands at 186 k-points): 2.7 min on 16 vCPUs (Intel Xeon).", "BoltzTraP2, band interpolation and Boltzmann transport, 3 runs (10 atoms, 22 bands): from 14 s to 19 s (both of those: 334 irreducible k-points) on 4 vCPUs (AMD EPYC), summing to 51 s.", "BoltzTraP2, band interpolation and search for valleys (10 atoms, 22 bands, 154 irreducible k-points): 3 s on 4 vCPUs (AMD EPYC).", "Together these used 1.8 vCPU-hours."]}}